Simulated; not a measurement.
{"formula": "TiPd2Au2", "space_group": "C2/m", "property": "relaxed structure and formation energy", "method": {"name": "r²SCAN", "program": "our DFT code", "known_error": "On alloys and other crystals with few anions or none in our tests, it missed measured formation enthalpies by 0.05 eV per atom and volumes by 1.5% on average. Its competing phases and elements may have used any of our builds. Put on one zero, their energies agreed within 0.13 meV per atom in nine of ten, but about one magnetic run in fifty ended in another state."}, "notes": ["A learned potential took the relaxation's first steps, and DFT finished it. No distortion of lower symmetry was looked for, except any that an order of spins or orbitals brings, so the crystal may be unstable against one.", "The values with spin–orbit coupling rest on a further run, with no atom moved. All the others leave it out. In our tests on six compounds, our DFT code and VASP differed by 0.01 eV per atom on average in the coupling's effect on the formation energy.", "The hull is built from a list of measured and predicted phases of these elements, in the same method. Most of those were relaxed by a learned potential and then loosely by DFT, which in a few left the potential's cell as it was.", "In our tests the cohesive energies of 22 transition metals missed by 0.4 eV per atom on average, and a compound carries its elements' errors in proportion.", "The states at the Fermi level are averaged over about 0.1 eV.", "The formation energy is relative to ω-Ti (lower in r²SCAN than its usual form), fcc Pd (ferromagnetic in r²SCAN, unlike the real metal; the moments lower that metal by about 10 meV per Pd atom) and fcc Au.", "Our list of phases has no other structure of this formula, so none was compared."], "values": {"formation_energy_eV_per_atom": -0.472, "energy_above_hull_meV_per_atom": 0, "cohesive_energy_eV_per_atom": 4.42, "band_gap_eV": 0.0, "states_at_fermi_level_per_eV_per_atom": 0.52, "unenhanced_sommerfeld_coefficient_mJ_per_K2_per_mol_of_atoms": 1.23, "density_g_per_cm3": 13.7, "volume_Å3_per_atom": 15.87, "magnetic_order": "none", "formation_energy_with_spin_orbit_eV_per_atom": -0.487, "band_gap_with_spin_orbit_eV": 0.0, "states_at_fermi_level_with_spin_orbit_per_eV_per_atom": 0.53, "dimensions_of_bonding": 3, "is_polar": false, "nearest_neighbours_Å": {"Ti–Pd": 2.74, "Pd–Au": 2.79}, "neighbours": {"Ti": "6 Pd (4 at 2.74 and 2 at 2.88 Å) and 6 Au (4 at 2.81 and 2 at 2.90 Å) [cuboctahedron]", "Pd": "3 Ti (2 at 2.74 and 1 at 2.88 Å), 6 Au (1 at 2.79, 3 at 2.82 and 2 at 2.85 Å) and 3 Pd (2 at 2.79 and 1 at 2.99 Å) [cuboctahedron]", "Au": "6 Pd (1 at 2.79, 3 at 2.82 and 2 at 2.85 Å), 3 Au (2 at 2.81 and 1 at 2.85 Å) and 3 Ti (2 at 2.81 and 1 at 2.90 Å) [cuboctahedron]"}, "shortest_distances_of_other_pairs_Å": {"Ti–Ti": 3.88}, "lowest_mixture_of_other_formulas": [{"formula": "Ti2Pd4Au3", "space_group": "C2/m", "share_of_atoms": 0.514, "formation_energy_eV_per_atom": -0.52, "structure_is_from": "Alexandria"}, {"formula": "Ti2Pd3Au6", "space_group": "C2/m", "share_of_atoms": 0.314, "formation_energy_eV_per_atom": -0.395, "structure_is_by_analogy": true}, {"formula": "TiPd3Au2", "space_group": "Cmmm", "share_of_atoms": 0.171, "formation_energy_eV_per_atom": -0.456, "structure_is_from": "Alexandria"}], "energy_above_that_mixture_meV_per_atom": -2}, "structure": {"cell": {"a": 8.945, "b": 3.88, "c": 6.342, "beta": 133.84}, "sites": [["Ti", "2a", 0, 0, 0], ["Pd", "4i", 0.4002, 0, 0.1893], ["Au", "4i", 0.2019, 0, 0.6051]], "relaxed_in": "r²SCAN", "before_relaxation": {"source": "a guess, made by putting other elements into another crystal's structure, and relaxing or resizing it with learned potentials", "space_group": "C2/m", "cell": {"a": 8.913, "b": 3.914, "c": 6.339, "beta": 133.85}, "sites": [["Ti", "2a", 0, 0, 0], ["Pd", "4i", 0.3958, 0, 0.187], ["Au", "4i", 0.2026, 0, 0.6044]]}}, "notes_on_the_results": {"notes": ["The relaxed crystal is itself among the listed phases, one built by analogy with a form of TaPd₂Au₂.", "No lower state came from starting with parallel or opposed spins."]}, "run_times": {"relaxation_and_ground_state": ["The learned potential PET-MAD, first guess at the structure, which DFT may not use (5 atoms): 12 s on 4 vCPUs (AMD EPYC).", "Our DFT code, r²SCAN single point, 6 runs (5 atoms): from 9 s (108 k-points, spin-polarised) to 23 s (1,215 k-points) on 4 vCPUs (AMD EPYC), summing to 83 s.", "Our DFT code, r²SCAN single point, 5 runs (10 atoms, 192 k-points, spin-polarised, light settings): 9 to 12 s each on 16 vCPUs (AMD EPYC), summing to 55 s.", "Our DFT code, r²SCAN relaxation (5 atoms, 500 k-points, 5 steps): 9 s on 16 vCPUs (AMD EPYC).", "Our DFT code, r²SCAN single point with band energies (5 atoms, 600 k-points, bands at 710 k-points): 9 s on 16 vCPUs (AMD EPYC).", "Our DFT code, r²SCAN single point with density of states (5 atoms, 288 k-points, 2,304-point k-mesh for the density of states): 9 s on 16 vCPUs (AMD EPYC).", "Our DFT code, r²SCAN+SOC single point with density of states (5 atoms, 288 k-points, 2,304-point k-mesh for the density of states): 27 s on 16 vCPUs (AMD EPYC).", "Together these used 35 vCPU-minutes."]}}